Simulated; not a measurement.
{"formula": "Nb3Cr3N", "space_group": "Fd-3m", "property": "dilute substitutional solute", "of": {"solute": "S"}, "method": {"name": "r²SCAN supercell, relaxed in a fixed cell and corrected for its strain", "program": "dft", "known_error": "In pure non-magnetic metals, plain r²SCAN missed 22 measured heats of solution by 0.13 eV on average and up to 0.5, 32 changes of volume by 0.6 Å³ and up to 3.8, with transition metals' the worst, and 18 bindings with a vacancy by 0.07 eV and up to 0.2, and all three heats at saturation were 0.3 to 0.7 eV too high; no compound was checked; no magnet was checked in this functional."}, "notes": ["One atom of S took the place of one of Cr or N or Nb in a ferrimagnetic supercell of 56 atoms that repeats every 8.1 Å, and the atoms were relaxed in the fixed cell. Each of four unlike sites was calculated.", "An element's sites are numbered in the order in which the structure lists them.", "The remaining notes are on the crystal's structure and ground state.", "r²SCAN can give a metal moments that are too large, or that the real one lacks, and can choose the wrong order.", "r²SCAN puts the magnetic metals Cr, Fe and Co too low in energy beside many of their compounds, so this crystal's energy above the hull may be too high."], "values": {"replaces": "Cr", "site": ["Cr", "16c", 0, 0, 0], "heat_of_solution_from_its_element_eV": -1.25, "chemical_potential_of_the_replaced_atom_for_that_heat_from_its_element_eV": 0.0, "heat_of_solution_at_saturation_eV": 1.22, "change_of_volume_Å3_per_solute_atom": -2.1}, "structure": {"origin_choice": 2, "cell": {"a": 11.461}, "sites": [["Nb", "48f", 0.4326, 0.125, 0.125], ["Cr", "16c", 0, 0, 0], ["Cr", "32e", 0.2039, 0.2039, 0.2039], ["N", "16d", 0.5, 0.5, 0.5]], "relaxed_in": "r²SCAN", "starting_structure": "a calculated one from the Materials Project"}, "ground_state": {"method": "r²SCAN", "program": "dft", "energy_above_hull_meV_per_atom": 107, "magnetic_order": "ferrimagnetic"}, "notes_on_the_results": {"notes": ["Its heat of solution on Cr1 is −1.25 eV, counted from orthorhombic S₈ (space group Fddd), so dissolving it gives off heat. By these energies the host lies above a mixture of other phases, and so can't grow in equilibrium. The conditions that those would set stand in for its growth, with a chemical potential, counted from the element at 0 K, of 0.00 eV for Cr. The heat would be −1.03 eV on Cr2, −0.83 eV on N and 1.47 eV on Nb. At saturation the heat on Cr1 is 1.22 eV, with chemical potentials, counted from the elements at 0 K, of −2.48 eV for S and 0.00 eV for Cr, in equilibrium with elemental Cr, elemental Nb and solid Nb₇S from our own calculations. That heat depends on how stable solid Nb₇S really is, for which only a predicted structure was used. The higher the heat at saturation, the less dissolves. The host lies 107 meV per atom above its competing phases of other formulas, and is taken as level with them for the chemical potentials, which is a convention: setting them by the host and some of those phases could move a heat by many times that much.", "With the S on Cr1, relaxing moves the nearest atoms: 6 Cr by under 0.01 Å; 6 Nb by 0.03 Å inwards. The S stays on the site, and as nearest neighbours has 6 Cr at 2.45 Å and 6 Nb at 2.88 Å. By the cell's stress and the host's bulk modulus, each atom of S would shrink the crystal by 2.1 Å³, or 16% of a mean atom's volume. The S has next to no moment. It changes the crystal's net moment by +1.20 μB.", "On Cr2 the S would change the volume by −1.9 Å³, and has 6 Cr at 2.44 to 2.55 Å and 6 Nb at 2.76 to 2.95 Å. On N it would change the volume by +13.7 Å³, and has 6 Nb at 2.33 Å. On Nb it would change the volume by +2.5 Å³, ends 0.99 Å off the site, and has 4 Cr at 2.24 to 2.49 Å.", "No site between the atoms was calculated. Each cell was relaxed again after the S had been pushed 0.3 Å off its place, so that no symmetry could hold it. That gained no more than 0.02 eV. A lower form may still have been missed. Zero-point motion and the entropy of vibrations are left out."]}, "run_times": {"this_property": ["Choice of a supercell: 2 s on 16 vCPUs (AMD EPYC).", "r²SCAN single point, 7 runs (spin-polarised): from 4.3 min (56 atoms, 196 k-points) to 6.8 min (28 atoms, 392 k-points) on 16 vCPUs, summing to 40 min.", "r²SCAN relaxation in a fixed cell, 12 runs (56 atoms, 25 k-points, spin-polarised): from 54 s (4 steps) to 4.6 min (6 steps) on 16 vCPUs (AMD EPYC), summing to 27 min.", "Together these used 18 vCPU-hours.", "Its runs, timed or not, include those on the perfect crystal, but not any shared ones behind its elements' energies and its competing phases."]}}